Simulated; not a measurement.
{"formula": "Ba3YInS6", "space_group": "R-3c", "property": "refractive index and optical absorption", "method": {"name": "r²SCAN+rVV10 by independent particles, moved to HSE06's gap, without excitons, local fields, phonons or spin–orbit coupling", "program": "dft", "known_error": "In our tests on 54 crystals with direct gaps over 1.2 eV, it missed the refractive index measured below the gap by 3% on average, while Abbe numbers were about a quarter too high, and absorption near the edge was often only half the measured."}, "notes": ["The onsets share the error of HSE06's gap. In our tests on 150 semiconductors to which it gave 1 to 4 eV, HSE06 missed the measured gap by 0.3 eV on average, and was up to about 1 eV too narrow in ionic ones.", "Coordinates of k are in the reciprocal axes of the conventional cell.", "The remaining notes are on the crystal's structure and ground state.", "The gap in r²SCAN+rVV10 is typically 20 to 30% too narrow, by our tests."], "structure": {"cell": {"a": 12.099, "c": 13.781}, "sites": [["Ba", "18e", 0.3812, 0, 0.25], ["Y", "6a", 0, 0, 0.25], ["In", "6b", 0, 0, 0], ["S", "36f", 0.0277, 0.1836, 0.3826]], "relaxed_in": "r²SCAN+rVV10", "starting_structure": "a guess, made by putting other elements into another crystal's structure, and relaxing or resizing it with learned potentials"}, "values": {"refractive_index_at_long_wavelengths": 2.32, "electronic_permittivity": 5.4, "refractive_index_at_589_nm": 2.44, "refractive_index_at_589_nm_by_polarisation": {"across c": 2.4, "along c": 2.51}, "birefringence_at_long_wavelengths": 0.08, "birefringence_at_589_nm": 0.105, "abbe_number": 15, "onset_of_direct_absorption_at_1_per_μm_eV": 3.71, "onset_above_band_gap_eV": 0.25, "onset_of_direct_absorption_at_10_per_μm_eV": 3.82, "direct_absorption_at_589_nm_per_μm": 0, "efficiency_of_an_ideal_solar_cell_0.5_μm_thick_by_direct_absorption_percent": 0.5}, "ground_state": {"method": "r²SCAN+rVV10", "program": "dft", "energy_above_hull_meV_per_atom": 0, "magnetic_order": "none"}, "notes_on_the_results": {"notes": ["Every transition is moved up by 0.60 eV, which makes the least direct gap 3.63 eV, as in HSE06. The band gap in HSE06 is 3.46 eV, and without phonons nothing is absorbed between the two.", "The transition across r²SCAN+rVV10's least direct gap, at the zone-boundary point k = (0.5, 0.5, 0), is forbidden or nearly so: its Kane energy 2|p|²/m is under 0.01 eV. The first transition at that point whose mean Kane energy is 1 eV or more lies 0.36 eV higher.", "The polarisations' onsets lie close together: their spread, from where one reaches 1 per μm to where all do, is 0.05 eV.", "Up to 11 eV, the mean ε₂, smoothed, has peaks of 4.8 at 4.2 eV and 11 at 6.6 eV."]}, "run_times": {"this_property": ["HSE06 single point with band energies (22 atoms, 3×3×3 k-mesh, bands at 3 k-points): 41 s on 16 vCPUs (AMD EPYC).", "r²SCAN+rVV10 single point with independent-particle optics, 2 runs (22 atoms, 32 k-points): 62 s (1 k-point for the optics, 86 empty bands) and 27 min (145 empty bands) on 4 vCPUs (AMD EPYC).", "Together these used 2.0 vCPU-hours."]}}